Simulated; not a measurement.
{"material": "amorphous Sb₄₄Se₅₆", "family": "selector and phase-change alloys", "design": {"base": "Se", "second": "Sb", "second_percent": 44, "third": null, "third_percent": 0, "fourth": null, "fourth_percent": 0}, "nominal_atomic_percent": {"Sb": 44.0, "Se": 56.0}, "method": "One cell of this glass, which learned potentials quenched from the melt and DFT then relaxed. One cell's values scatter about the glass's. The melts were cooled under a load, which was chosen to bring six trial glasses near their measured densities. So fast a quench leaves more disorder than a real glass has, and the composition may really crystallise or unmix. VASP then calculated the cells in r²SCAN+rVV10 at one k-point, without spin. A cell counts as relaxed if no force is over 0.15 eV/Å. A learned potential proposes how the ions follow a strain or a field, and directions in which it slides are pinned. That can leave one cell's modulus a fifth too high. The moduli are Voigt's averages, an upper bound. Neighbours are counted within 0.4 Å of the sum of their covalent radii but not across four-membered rings, and their means are over the atoms. The mean bond length averages each kind of bond's median. The formation energy is from the elements' crystals and molecules, whose runs had their own cutoff and k-meshes, with no correction. The electrons' responses are plain r²SCAN's. The spectrum is of independent electrons on a finer mesh, with the empty bands raised by HSE06's shift. Tauc's line is fitted where α is 100,000 to 400,000 per cm. The index is at 1550 nm, from that spectrum alone. The index leaves out the defects' absorption, below the Tauc gap or under 0.25 eV in r²SCAN. A nearly gapless cell's index can be a fifth from the others'.", "check_against_measurements": {"summary": "Against measurements on chalcogenide films and glasses, this method's mean error, and its root-mean-square error in a change, were: density 3% low and 4% (32 cases, and 1 with no value); Young's modulus 14% low and 20% (32 cases); index 7% high and 11% (18 cases); dielectric constant κ 4% high and 24% (8 cases, and 2 with no value); Tauc gap 22% low and 29% (27 cases). Over amorphous materials of all sorts, they were 1% high and 2% for 50 bond lengths, and 1% high and 13% for 53 coordination numbers. Between like materials the Tauc gap did no better than predicting no change. There were too few cases to judge dielectric constant κ. No formation energy or thermal conductivity was compared.", "properties": {"density": {"bar": "met", "least_change_taken_as_resolved": "10%"}, "Young's modulus": {"bar": "missed, with an error in a change of 20%, against a bar of 13% and 44% for predicting no change", "least_change_taken_as_resolved": "22%"}, "refractive index": {"bar": "missed, with an error in a change of 11%, against a bar of 3.5% and 22% for predicting no change", "least_change_taken_as_resolved": "13%"}, "mean bond length": {"bar": "missed, with an error in a change of 2.7% among films, against a bar of 2% and 22% for predicting no change", "least_change_taken_as_resolved": "4%"}, "mean coordination number": {"bar": "missed, with an error in a change of 13% (15% among films), against a bar of 10% and 69% for predicting no change", "least_change_taken_as_resolved": "17%"}}, "failed": {"Tauc gap, between like materials": "an error in a change of 29%, against a bar of 9% and 24% for predicting no change"}}, "atoms_in_the_cell": {"Sb": 44, "Se": 56}, "density_g_per_cm3": 5.245, "youngs_modulus_gpa": 20.819, "mean_coordination": 2.56, "mean_bond_length_angstrom": 2.665, "formation_energy_ev_per_atom": -0.161, "static_dielectric_constant": 24.077, "refractive_index": 3.467, "tauc_gap_ev": 1.11, "bulk_modulus_gpa": 15.742, "shear_modulus_gpa": 8.135, "electronic_dielectric_constant": 10.968, "hse06_gap_between_levels_at_gamma_ev": 1.122, "failures": [], "structure_from_the_learned_potential": {"cubic_cell_side_angstrom": 14.449, "positions_angstrom": {"Sb": [[10.386, 5.256, 3.197], [4.701, 5.808, 9.74], [8.366, 3.843, 8.592], [8.078, 12.156, 9.669], [2.689, 9.225, 5.683], [4.45, 2.852, 2.607], [10.23, 6.075, 13.921], [10.297, 5.326, 10.211], [14.209, 8.368, 10.394], [0.911, 14.361, 9.414], [6.55, 9.9, 6.652], [1.007, 11.133, 2.802], [11.501, 13.632, 8.808], [6.056, 9.222, 2.526], [5.292, 4.874, 6.341], [3.839, 10.775, 13.762], [0.033, 6.776, 6.143], [13.573, 3.483, 7.107], [7.592, 13.961, 13.338], [9.026, 11.142, 3.21], [0.034, 3.563, 10.942], [3.131, 6.565, 14.046], [8.601, 1.676, 11.308], [5.906, 3.867, 13.147], [9.501, 8.772, 10.911], [4.031, 13.737, 7.203], [11.148, 12.924, 13.425], [6.276, 13.112, 1.38], [2.03, 2.987, 7.306], [1.336, 10.862, 10.671], [11.63, 13.671, 3.49], [3.593, 6.626, 3.446], [9.925, 1.594, 5.882], [8.25, 2.554, 1.605], [12.314, 10.746, 5.929], [0.763, 1.359, 3.32], [6.591, 0.836, 5.083], [12.494, 9.011, 14.404], [14.44, 4.313, 1.16], [0.324, 12.199, 13.001], [3.965, 0.417, 12.482], [4.083, 8.491, 10.612], [11.993, 8.939, 3.678], [12.866, 2.165, 14.363]], "Se": [[8.453, 5.585, 1.39], [6.066, 2.6, 10.909], [13.822, 5.732, 8.446], [12.28, 6.067, 1.572], [2.86, 13.249, 14.305], [2.288, 2.796, 9.874], [5.728, 13.075, 11.812], [10.207, 4.063, 6.712], [3.117, 4.221, 4.456], [10.173, 12.275, 5.377], [12.366, 0.836, 5.785], [10.407, 7.533, 8.829], [3.244, 5.989, 7.585], [12.008, 7.045, 5.558], [8.395, 6.42, 11.747], [12.868, 2.285, 9.3], [8.96, 11.776, 12.74], [13.676, 0.217, 1.507], [0.371, 1.631, 12.655], [13.883, 3.57, 3.572], [4.325, 0.496, 3.766], [0.547, 9.113, 7.188], [5.125, 7.821, 12.967], [1.314, 9.927, 13.837], [1.906, 7.001, 11.025], [10.651, 2.682, 2.605], [14.368, 12.008, 8.78], [3.335, 4.272, 12.851], [11.494, 0.02, 11.317], [5.369, 1.491, 7.409], [5.797, 6.919, 4.819], [3.606, 9.668, 1.693], [4.144, 10.012, 7.691], [10.391, 11.223, 8.941], [6.918, 6.172, 8.231], [7.189, 9.687, 10.001], [2.14, 2.245, 1.307], [12.978, 7.245, 12.507], [7.049, 3.242, 4.227], [9.301, 0.54, 8.26], [12.373, 10.844, 12.403], [5.517, 1.555, 14.398], [4.954, 5.887, 1.383], [2.481, 11.658, 4.877], [1.435, 0.381, 6.875], [7.144, 10.704, 0.675], [11.337, 11.455, 1.82], [0.442, 8.722, 3.33], [13.784, 12.514, 4.55], [9.235, 8.754, 4.106], [6.052, 11.114, 4.338], [9.946, 8.606, 0.026], [9.273, 2.988, 13.389], [3.365, 13.42, 9.716], [8.347, 14.318, 2.445], [6.931, 12.399, 7.296]]}}, "structure_relaxed_by_dft": {"cubic_cell_side_angstrom": 14.575, "positions_angstrom": {"Sb": [[10.42, 5.054, 3.151], [5.045, 6.128, 9.756], [8.477, 3.862, 8.862], [7.956, 12.289, 9.647], [2.625, 9.158, 5.826], [4.567, 3.042, 2.455], [10.202, 6.06, 14.005], [10.371, 5.443, 10.359], [14.3, 8.565, 10.644], [1.595, 14.411, 9.855], [6.6, 9.862, 6.641], [0.89, 11.182, 2.995], [11.722, 13.534, 9.034], [6.087, 9.366, 2.451], [5.386, 5.143, 6.387], [3.537, 10.826, 13.917], [14.488, 6.848, 6.292], [13.813, 3.488, 7.295], [7.31, 14.172, 13.368], [9.156, 11.22, 3.271], [0.119, 3.435, 11.11], [3.131, 6.654, 14.015], [8.652, 1.8, 11.072], [6.07, 3.964, 13.137], [9.523, 8.985, 11.037], [4.032, 14.072, 6.746], [11.006, 12.985, 13.537], [6.398, 13.213, 1.379], [2.16, 3.007, 7.445], [1.292, 11.03, 11.156], [11.857, 13.737, 3.675], [3.453, 6.602, 3.372], [10.073, 1.481, 6.134], [8.419, 2.405, 1.381], [12.363, 10.77, 6.079], [0.991, 1.626, 3.287], [6.711, 0.896, 4.822], [12.451, 9.093, 14.557], [14.388, 4.447, 1.12], [0.091, 12.265, 13.474], [3.509, 0.073, 12.36], [4.063, 8.709, 10.641], [11.99, 8.913, 3.828], [12.885, 2.106, 0.045]], "Se": [[8.48, 5.511, 1.368], [6.075, 2.593, 10.941], [13.927, 5.755, 8.614], [12.318, 6.132, 1.669], [2.535, 13.318, 14.464], [2.459, 2.846, 10.015], [5.427, 12.865, 12.129], [10.476, 3.844, 7.122], [3.202, 4.307, 4.575], [10.29, 12.375, 5.467], [12.522, 0.808, 5.871], [10.524, 7.678, 9.025], [3.333, 6.037, 7.778], [11.991, 7.019, 5.729], [8.464, 6.537, 11.861], [13.243, 2.101, 9.4], [8.776, 12.006, 12.741], [13.914, 0.307, 1.641], [0.329, 1.558, 12.874], [14.098, 3.741, 3.583], [4.436, 0.611, 3.504], [0.438, 9.21, 7.326], [5.064, 8.112, 13.062], [1.036, 9.941, 14.291], [1.916, 7.16, 10.981], [10.905, 2.584, 2.493], [0.229, 12.186, 9.125], [3.489, 4.449, 12.742], [11.772, 14.439, 11.499], [5.56, 1.617, 7.083], [5.643, 7.14, 4.718], [3.607, 9.847, 1.773], [4.187, 10.044, 7.707], [10.343, 11.27, 9.141], [6.952, 6.693, 8.084], [7.193, 9.78, 10.04], [2.196, 2.548, 1.21], [13.165, 7.315, 12.703], [7.261, 3.264, 3.911], [9.503, 0.252, 8.388], [12.264, 10.877, 12.588], [5.679, 1.869, 0.08], [4.903, 5.963, 1.297], [2.576, 11.571, 4.956], [1.569, 0.483, 6.854], [7.275, 10.833, 0.663], [11.555, 11.417, 1.998], [0.316, 8.77, 3.473], [13.953, 12.532, 4.84], [9.309, 8.894, 4.361], [6.212, 11.179, 4.309], [9.91, 8.584, 0.041], [9.39, 3.068, 13.213], [3.966, 13.596, 9.296], [8.659, 14.334, 2.164], [7.044, 12.37, 7.21]]}}, "run_times": ["melt and quench on a learned NEP in LAMMPS, and an anneal on PET-MAD-S 1.6, 6 runs (100 atoms): 1,279 to 1,336 s each on 4 vCPUs (Intel Xeon).", "r²SCAN+rVV10 relaxation in VASP, 6 runs (100 atoms): 529 to 1,456 s each on 16 vCPUs (AMD EPYC, Intel Xeon).", "r²SCAN response to a field in VASP, 4 runs (100 atoms): 1,819 to 2,669 s each on 16 vCPUs (AMD EPYC, Intel Xeon).", "r²SCAN+rVV10 force constants in VASP, 4 runs (100 atoms): 430 to 772 s each on 16 vCPUs (AMD EPYC, Intel Xeon).", "r²SCAN+rVV10 elastic constants in VASP, 6 runs (100 atoms): 702 to 1,080 s each on 16 vCPUs (AMD EPYC, Intel Xeon).", "HSE06 levels in VASP, 4 runs (100 atoms): 176 to 412 s each on 16 vCPUs (AMD EPYC, Intel Xeon).", "r²SCAN optical spectrum in VASP, 4 runs (100 atoms): 327 to 624 s each on 16 vCPUs (AMD EPYC, Intel Xeon)."]}